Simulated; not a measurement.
{"formula": "ZnIn2Se4", "space_group": "P-42m", "property": "dielectric response", "method": {"name": "r²SCAN perturbation theory for the field, and r²SCAN+rVV10 finite displacements for the vibrations, at 0 K", "program": "dft", "known_error": "In our tests against measurements, in r²SCAN, electronic permittivities of main-group and closed-shell compounds were typically 4% too high (65 crystals), and static ones under 20 were 4% off (85, mostly measured at room temperature)."}, "notes": ["In our tests on crystals that have gaps under 1.5 eV and no Pb or Bi, the electronic permittivity was up to 40% off.", "The indices and the reflectance, at normal incidence, hold well below the gap and above the vibrations, and the polarisability is by Clausius and Mossotti's relation. A single permittivity is a mean over directions, and the single index and the reflectance follow from the mean electronic permittivity. The principal indices are listed lowest first, and the birefringence is their spread.", "Tensors have x along a and y in the plane of a and b, and a Born tensor is that of the atom at its site's listed position, with a row for each direction of the field.", "The listed frequencies are harmonic, at Γ and transverse, with each degenerate set given once. Stability away from Γ wasn't calculated.", "The static permittivity is for a cell that keeps its shape, so it leaves out any part from a piezoelectric strain.", "The remaining notes are on the crystal's structure and ground state.", "The gap in r²SCAN+rVV10 is typically 20 to 30% too narrow, by our tests."], "caution": "Some of these results are doubtful; see the notes after them.", "values": {"static_permittivity": 10.5, "electronic_permittivity": 6.9, "ionic_permittivity": 3.6, "refractive_index": 2.63, "principal_refractive_indices": [2.622, 2.628, 2.628], "birefringence": 0.006, "reflectance_below_the_gap": 0.201, "electronic_polarisability_Å3_per_formula_unit": 29.7, "static_permittivity_tensor": [[10.7, 0, 0], [0, 10.7, 0], [0, 0, 10.1]], "electronic_permittivity_tensor": [[6.91, 0, 0], [0, 6.91, 0], [0, 0, 6.87]], "born_charges_e": [{"site": "Zn", "mean": 2.04, "tensor": [[1.92, 0, 0], [0, 1.92, 0], [0, 0, 2.29]]}, {"site": "In", "mean": 2.85, "tensor": [[3.22, 0, 0], [0, 2.71, 0], [0, 0, 2.61]]}, {"site": "Se", "mean": -1.93, "tensor": [[-1.96, 0.58, -0.37], [0.58, -1.96, -0.37], [-0.43, -0.43, -1.88]]}], "infrared_active_frequencies_cm-1": [62, 83, 86, 170, 192, 206, 210, 216], "permittivity_that_each_adds": [0.18, 0.6, 0.2, 0.45, 0.8, 0.47, 0.47, 0.43], "other_optical_frequencies_cm-1": [54, 147, 190, 199, 216], "highest_polar_longitudinal_frequency_cm-1": 241}, "measured": ["Measured on ZnIn2Se4 (I-4): electronic permittivity 6.84 (film, nanostructure, transmittance and reflectance)."], "structure": {"cell": {"a": 5.76, "c": 5.657}, "sites": [["Zn", "1a", 0, 0, 0], ["In", "2f", 0.5, 0, 0.5], ["Se", "4n", 0.2632, 0.2632, 0.2155]], "relaxed_in": "r²SCAN+rVV10", "starting_structure": "a calculated one from the Alexandria database"}, "ground_state": {"method": "r²SCAN+rVV10", "program": "dft", "energy_above_hull_meV_per_atom": 0, "magnetic_order": "none"}, "notes_on_the_results": {"notes": ["The least direct gap is only 1.39 eV in r²SCAN+rVV10, whose gaps are usually too narrow, so the electronic permittivity and the figures that grow with it may be too large. In our tests r²SCAN's ε∞ was 7% above measurement in GaAs, but 29% in Cu₂O, whose band edge has d states.", "Of the 3.60 that the ions add to the mean permittivity, 0.80 comes from the vibration at 192 cm⁻¹ (kinetic energy 61% Se and 39% In), 0.60 from that at 83 cm⁻¹ (55% Se and 45% In) and 0.47 from that at 206 cm⁻¹ (61% Zn and 37% Se). The lowest vibration that adds 0.1 or more is at 62 cm⁻¹ (42% Se, 31% In and 27% Zn), and adds 0.18. The polar vibrations' mean frequency, weighted by what each adds and taken over inverse squares, is 125 cm⁻¹.", "The lowest optical vibration's kinetic energy is 64% In and 36% Se, and the highest one's 61% In and 37% Se."]}, "run_times": {"this_property": ["r²SCAN+rVV10 finite-difference Γ-point phonons with their ground state (7 atoms, 128 k-points): 38 s on 16 vCPUs (AMD EPYC).", "r²SCAN DFPT permittivity and Born charges with their ground state (7 atoms, 128 k-points, 432-point k-mesh for the density and further k-points of its own for the field's response): 43 s on 16 vCPUs (AMD EPYC).", "Together these used 22 vCPU-minutes."]}}